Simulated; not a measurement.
{"formula": "HfZrRhIr", "space_group": "F-43m", "property": "relaxed structure and formation energy", "method": {"name": "r²SCAN", "program": "dft", "known_error": "On alloys and other crystals with few anions or none in our tests, it missed measured formation enthalpies by 0.05 eV per atom and volumes by 1.5% on average. Its competing phases and elements may have used any of our builds. Put on one zero, their energies agreed within 0.13 meV per atom in nine of ten, but about one magnetic run in fifty ended in another state."}, "notes": ["A learned potential took the relaxation's first steps, and DFT finished it. No distortion of lower symmetry was looked for, except any that an order of spins or orbitals brings, so the crystal may be unstable against one.", "The values with spin–orbit coupling rest on a further run, with no atom moved. All the others leave it out.", "The hull is built from a list of measured and predicted phases of these elements, in the same method. Most of those were relaxed by a learned potential and then loosely by DFT, which in a few left the potential's cell as it was.", "In our tests the cohesive energies of 22 transition metals missed by 0.4 eV per atom on average, and a compound carries its elements' errors in proportion.", "The states at the Fermi level are averaged over about 0.1 eV.", "The formation energy is relative to hcp Hf, ω-Zr (lower in r²SCAN than its usual form), fcc Rh and fcc Ir.", "Our list of phases has no other structure of this formula, so none was compared.", "This is the lowest state found from nine collinear starts."], "caution": "Some of these results are doubtful; see the notes after them.", "values": {"formation_energy_eV_per_atom": -0.896, "energy_above_hull_meV_per_atom": 92, "cohesive_energy_eV_per_atom": 7.05, "band_gap_eV": 0.0, "states_at_fermi_level_per_eV_per_atom": 0.85, "unenhanced_sommerfeld_coefficient_mJ_per_K2_per_mol_of_atoms": 2.01, "density_g_per_cm3": 13.38, "volume_Å3_per_atom": 17.53, "magnetic_order": "none", "formation_energy_with_spin_orbit_eV_per_atom": -0.897, "band_gap_with_spin_orbit_eV": 0.0, "states_at_fermi_level_with_spin_orbit_per_eV_per_atom": 0.85, "dimensions_of_bonding": 3, "is_polar": false, "nearest_neighbours_Å": {"Hf–Rh": 2.83, "Zr–Ir": 2.83, "Zr–Rh": 2.83}, "neighbours": {"Hf": "4 Rh at 2.83 Å, 4 Ir at 2.83 Å and 6 Zr at 3.27 Å", "Zr": "4 Rh at 2.83 Å, 4 Ir at 2.83 Å and 6 Hf at 3.27 Å", "Rh": "4 Hf at 2.83 Å, 4 Zr at 2.83 Å and 6 Ir at 3.27 Å", "Ir": "4 Zr at 2.83 Å, 4 Hf at 2.83 Å and 6 Rh at 3.27 Å"}, "lowest_mixture_of_other_formulas": [{"formula": "Hf2RhIr", "space_group": "Cmcm", "share_of_atoms": 0.429, "formation_energy_eV_per_atom": -1.027, "structure_is_from": "OQMD"}, {"formula": "Zr3RhIr2", "space_group": "Immm", "share_of_atoms": 0.429, "formation_energy_eV_per_atom": -0.968, "structure_is_by_analogy": true}, {"formula": "HfZrRh2", "space_group": "Cmcm", "share_of_atoms": 0.143, "formation_energy_eV_per_atom": -0.929, "structure_is_from": "OQMD"}], "energy_above_that_mixture_meV_per_atom": 92}, "structure": {"cell": {"a": 6.546}, "sites": [["Hf", "4a", 0, 0, 0], ["Zr", "4b", 0.5, 0.5, 0.5], ["Rh", "4c", 0.25, 0.25, 0.25], ["Ir", "4d", 0.75, 0.75, 0.75]], "relaxed_in": "r²SCAN", "before_relaxation": {"source": "a calculated one from the Alexandria database", "space_group": "F-43m", "cell": {"a": 6.581}, "sites": [["Hf", "4a", 0, 0, 0], ["Zr", "4b", 0.5, 0.5, 0.5], ["Rh", "4c", 0.25, 0.25, 0.25], ["Ir", "4d", 0.75, 0.75, 0.75]]}}, "notes_on_the_results": {"notes": ["In a separate calculation of its elastic constants at 0 K, a strain lowered the structure's energy, so it came out mechanically unstable. These values are for it undistorted."]}, "run_times": {"relaxation_and_ground_state": ["The learned potential PET-MAD, first guess at the structure, which DFT may not use (4 atoms): 11 s on 4 vCPUs (AMD EPYC).", "r²SCAN single point, 15 runs: from 5 s (4 atoms, 432 k-points, light settings) to 21 s (8 atoms, 216 k-points, spin-polarised, light settings) on 4 vCPUs (AMD EPYC), summing to 2.4 min.", "r²SCAN relaxation, 2 runs (4 atoms, 4 steps): 10 s (8×8×8 k-mesh) and 23 s (14×14×14 k-mesh) on 4 vCPUs (AMD EPYC).", "r²SCAN relaxation, 4 runs (4 atoms, 14×14×14 k-mesh, spin-polarised, 4 steps): 13 to 18 s each on 16 vCPUs (AMD EPYC), summing to 63 s.", "r²SCAN single point with band energies (4 atoms, 9×9×9 k-mesh, bands at 108 k-points): 12 s on 4 vCPUs (AMD EPYC).", "r²SCAN single point with density of states (4 atoms, 2,000 k-points): 13 s on 4 vCPUs (AMD EPYC).", "r²SCAN+SOC single point with density of states (4 atoms, 2,000 k-points): 9 s on 16 vCPUs (AMD EPYC).", "Together these used 33 vCPU-minutes."]}}